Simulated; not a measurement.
{"formula": "Bi2PdO4", "space_group": "P4/ncc", "property": "relaxed structure and formation energy", "method": {"name": "r²SCAN", "program": "dft", "known_error": "On oxides and halides in our tests, it missed measured formation enthalpies by 0.07 eV per atom and volumes by 1% on average. Its competing phases and elements may have used any of our builds. Put on one zero, their energies agreed within 0.13 meV per atom in nine of ten, but about one magnetic run in fifty ended in another state."}, "notes": ["A learned potential took the relaxation's first steps, and DFT finished it. No distortion of lower symmetry was looked for, except any that an order of spins or orbitals brings, so the crystal may be unstable against one.", "The values with spin–orbit coupling rest on a further run, with no atom moved. All the others leave it out. In our tests on four compounds of Pb, formation energies lay 0.12 eV per atom below measured enthalpies on average without the coupling, and 0.03 below with it.", "The hull is built from a list of measured and predicted phases of these elements, in the same method. Most of those were relaxed by a learned potential and then loosely by DFT, which in a few left the potential's cell as it was.", "In our tests the cohesive energies of 22 transition metals missed by 0.4 eV per atom on average, and a compound carries its elements' errors in proportion.", "Without spin–orbit coupling, which lowers free atoms of Tl, Pb, Bi and Po, the cohesive energy is too high."], "caution": "Some of these results are doubtful; see the notes after them.", "values": {"formation_energy_eV_per_atom": -1.1, "energy_above_hull_meV_per_atom": 0, "cohesive_energy_eV_per_atom": 3.96, "band_gap_eV": 0.26, "gap_is_direct": false, "least_direct_gap_eV": 0.81, "density_g_per_cm3": 8.77, "volume_Å3_per_atom": 15.91, "magnetic_order": "none", "formation_energy_with_spin_orbit_eV_per_atom": -0.984, "band_gap_with_spin_orbit_eV": 0.25, "least_direct_gap_with_spin_orbit_eV": 0.78, "dimensions_of_bonding": 3, "is_polar": false, "nearest_neighbours_Å": {"Pd–O": 2.02, "Bi–O": 2.15}, "neighbours": {"Bi": "6 O (2 at 2.15, 2 at 2.33 and 2 at 2.82 Å)", "Pd": "4 O at 2.02 Å and 2 Pd at 2.97 Å [PdO₄ square]", "O": "1 Pd at 2.02 Å and 3 Bi (1 at 2.15, 1 at 2.33 and 1 at 2.82 Å)"}, "shortest_distances_of_other_pairs_Å": {"Bi–Pd": 3.36, "Bi–Bi": 3.54}, "lowest_mixture_of_other_formulas": [{"formula": "Bi2O3", "space_group": "P2_1/c", "share_of_atoms": 0.714, "formation_energy_eV_per_atom": -1.284, "structure_is_from": "the Materials Project"}, {"formula": "PdO", "space_group": "P4_2/mmc", "share_of_atoms": 0.286, "formation_energy_eV_per_atom": -0.586, "structure_is_from": "the Materials Project"}], "energy_above_that_mixture_meV_per_atom": -15}, "measured": ["Measured at an unlisted temperature: a = 8.622 Å and c = 5.907 Å (Revue de Chimie Minerale 14, 249, 1977; COD 1004064). The relaxed volume is 1.4% larger. In the measured cell, the relaxed fractional coordinates put every atom within 0.02 Å of its measured place.", "Measured: density 8.7 g/cm³ (CuBi2O4 type).", "Measured: density 8.93 g/cm³ (tetragonal, Bi2CuO4 type, X-ray density, X-ray diffraction).", "Measured: volume 15.68 Å³/atom (diffraction)."], "structure": {"origin_choice": 2, "cell": {"a": 8.654, "c": 5.948}, "sites": [["Bi", "8f", 0.0787, 0.9213, 0.25], ["Pd", "4c", 0.25, 0.25, 0.0811], ["O", "16g", 0.0432, 0.1406, 0.0879]], "relaxed_in": "r²SCAN", "before_relaxation": {"source": "a measured one from the Crystallography Open Database", "space_group": "P4/ncc", "origin_choice": 2, "cell": {"a": 8.622, "c": 5.907}, "sites": [["Bi", "8f", 0.0794, 0.9206, 0.25], ["Pd", "4c", 0.25, 0.25, 0.0819], ["O", "16g", 0.042, 0.14, 0.089]]}}, "notes_on_the_results": {"notes": ["With a gap as narrow as this crystal's, r²SCAN can put the wrong valley lowest, as it does in Ge.", "Through its 6 O, Bi shares edges with 2 Bi and 2 Pd, and corners with 8 Bi (Bi–O–Bi 109 to 131°) and 2 Pd. Through its 4 O, Pd shares edges with 4 Bi, and corners with 4 Bi.", "The formation energy is relative to rhombohedral Bi, fcc Pd (ferromagnetic in r²SCAN, unlike the real metal; the moments lower that metal by about 10 meV per Pd atom) and O₂ molecules.", "Learned potentials relaxed some other structures of this formula and put them higher, and DFT didn't calculate them. The nearest is in space group I4cm, and is estimated to lie about 75 meV per atom higher.", "The relaxed crystal is itself among the listed phases, one from the Materials Project, and the Materials Project or the COD lists a sample in its space group.", "No moments survive from a start with parallel spins.", "The band gap is indirect, from a point near k = (0.4, 0, 0) to a point near k = (0, 0, 0.42). The least direct gap lies at a point near k = (0.03, 0.03, 0.13). Here k is in the reciprocal axes of the conventional cell.", "Spin–orbit coupling changes the gap by at most a third, and on average narrows the direct gaps by under a third of the least one, so the bands are taken not to be inverted by it. Its band edges weren't searched for again with spin–orbit coupling, so its gap with that may be too wide.", "In r²SCAN, a gap as narrow as this crystal's is often half the real one, or less."]}, "run_times": {"relaxation_and_ground_state": ["r²SCAN single point, 5 runs (28 atoms): from 14 s (24 k-points, light settings) to 30 s (90 k-points) on 4 vCPUs (AMD EPYC), summing to 1.9 min.", "r²SCAN single point (28 atoms, 128 k-points): 12 s on 16 vCPUs (AMD EPYC).", "r²SCAN relaxation (28 atoms, 54 k-points, 6 steps): 13 s on 16 vCPUs (AMD EPYC).", "r²SCAN single point with band energies, 3 runs (28 atoms, 54 k-points): from 8 s (bands at 12 k-points) to 13 s (bands at 55 k-points) on 16 vCPUs (AMD EPYC), summing to 32 s.", "r²SCAN+SOC single point with band energies, 2 runs (28 atoms, 24 k-points, bands at 14 k-points): 22 to 26 s each on 16 vCPUs (AMD EPYC).", "Together these used 36 vCPU-minutes."]}}